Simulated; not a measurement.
{"material": "amorphous Zr₅₅Si₃₆Ta₉ oxide", "nominal_atomic_percent": {"O": 67.16, "Si": 11.82, "Ta": 2.96, "Zr": 18.06}, "how_its_cells_were_made": "The learned potential PET-MAD-S 1.6 cooled 6 melts of about 99 atoms (starting temperature 3700 to 4200 K) at 81 to 92 K/ps, with its pressure corrected to DFT's, to 45% of their starting temperature, and then to 300 K in a few ps. VASP, in r²SCAN+rVV10 without spin, then relaxed each glass's atoms and volume at 0 K. Springs kept the hot anions from pairing. So fast a quench leaves more disorder than a real glass has, and the composition may really crystallise or unmix.", "cell": "Number 5 of 6. One cell's values scatter about the glass's.", "atoms_in_the_cell": {"O": 65, "Si": 12, "Ta": 2, "Zr": 18}, "structure": {"method": "A learned potential's quench, last relaxed in r²SCAN+rVV10 by our DFT code.", "cubic_cell_side_angstrom": 10.552, "positions_angstrom": {"O": [[1.11, 2.67, 4.45], [3.2, 1.71, 1.43], [9.13, 1.86, 9.47], [8.16, 9.59, 5.13], [9.44, 7.17, 4.71], [5.65, 8.28, 0.1], [3.58, 6.95, 1.24], [5.69, 2.68, 5.85], [1.9, 9.31, 2.17], [1.96, 5.19, 8.25], [9.1, 5.92, 1.05], [7.09, 9.26, 2.16], [5.85, 8.46, 4.5], [9.28, 7.36, 9.44], [2.84, 4.19, 0.02], [10.51, 10.13, 10.33], [6.26, 0.78, 3.67], [0.29, 0.41, 4.91], [4.7, 9.79, 2.4], [9.53, 8.45, 2.61], [4.95, 5.99, 9.67], [1.36, 10.26, 7.46], [0.86, 6.38, 10.51], [0.44, 1.26, 2.29], [0.53, 5.08, 5.9], [0.15, 3.9, 1.67], [8.29, 3.47, 6.37], [4.46, 3.76, 8.25], [6.41, 6.68, 2.36], [2.87, 10.31, 4.45], [7.01, 6.31, 4.97], [4.4, 8.63, 6.61], [2.73, 6.21, 5.97], [3.4, 7.79, 8.77], [9.73, 4.64, 9.3], [6.57, 1.83, 8.9], [9.36, 9.15, 7.49], [2.78, 3.02, 6.41], [8.57, 0.81, 7.01], [0.52, 6.32, 2.85], [4.02, 2.75, 3.75], [6.92, 4.58, 8.78], [5.23, 4.1, 1.59], [0.58, 2.12, 7.57], [8.63, 0.7, 1.52], [6.71, 3.55, 3.83], [8.78, 6.38, 7.13], [3.78, 0.55, 6.53], [2.73, 9.84, 10.11], [8.04, 3.43, 0.91], [0.63, 7.29, 7.51], [4.55, 4.92, 4.84], [8.89, 4.94, 3.35], [7.71, 10.01, 9.78], [5.22, 10.25, 8.86], [2.5, 4.62, 2.89], [6.36, 0.3, 6.32], [3.63, 7.86, 3.77], [6.02, 0.8, 0.77], [1.02, 2.01, 10.23], [1.15, 8.32, 4.44], [5.45, 6.17, 7.29], [7.0, 8.62, 7.47], [9.06, 2.07, 3.93], [3.25, 1.52, 8.72]], "Si": [[10.53, 7.64, 3.61], [9.9, 6.01, 10.15], [5.42, 5.02, 8.48], [2.41, 8.96, 3.64], [5.22, 3.49, 4.51], [7.84, 9.82, 6.73], [6.41, 0.43, 9.78], [9.6, 7.57, 7.83], [6.12, 0.06, 2.21], [1.43, 6.0, 6.93], [0.05, 1.57, 3.83], [10.06, 5.22, 2.24]], "Ta": [[3.47, 3.52, 1.75], [5.05, 7.91, 1.79]], "Zr": [[8.68, 5.33, 5.46], [10.21, 0.44, 8.42], [7.1, 4.62, 2.08], [5.49, 7.92, 8.59], [4.94, 1.86, 7.62], [9.74, 2.29, 0.85], [1.8, 1.21, 5.99], [7.6, 1.75, 5.21], [2.36, 4.3, 4.86], [8.37, 3.36, 8.44], [2.06, 3.09, 8.78], [8.9, 9.53, 0.83], [7.72, 8.05, 3.91], [4.8, 6.9, 5.44], [3.14, 9.79, 8.23], [4.85, 10.12, 5.0], [1.85, 0.33, 0.9], [2.8, 6.28, 10.06]]}}, "density": {"method": "The volume that VASP's r²SCAN+rVV10 gave after the learned potential's quench.", "known_error": "It was 4% from the measured density (root mean square) in 45 oxide glasses and dense films.", "g_per_cm3": 4.78}, "thermal_conductivity": {"method": "Calculated by the harmonic theory of Allen and Feldman, in r²SCAN+rVV10 without spin, by our plane-wave PAW DFT code. That relaxed the cell's atoms again at its volume, to 0.003 eV/Å, and found its force constants by perturbation theory, at 500 eV and Γ. They were interpolated to 4×4×4 wavevectors, with the long-ranged forces of the Born charges. A mode's diffusivity sums its couplings to the others by the heat flux, and we gave that sum's delta function a Gaussian's standard deviation of 1.3 meV, which is four spacings of the lower half of the modes. The modes have Bose–Einstein statistics, and the structure is frozen at every temperature. Anharmonicity, the long free paths of sound waves, any electrons' heat and a film's interfaces are left out.", "known_error": "It usually reads low, and it failed its check on films. For about 55 bulk oxide glasses at room temperature, it gave a median 0.8 of the measured value, and 0.65 to 1.1 for eight in ten. About a quarter of those were measured as diffusivities, which we multiplied by our own heat capacities. For 19 oxide and nitride films the median was 0.8 too, but that range was 0.5 to 1.6, and it predicted the changes between one laboratory's films no better than assuming none. In–Zn and In–Ga–Zn oxides read 0.45 to 0.75, and no oxide of Hf or Zr could be checked. Other temperatures are nearly unchecked, and the cold values can be much lower still, as Si₃N₄'s was at 100 K.", "at_300_k_w_per_m_k": 0.853, "along_x_y_and_z_at_300_k_w_per_m_k": [0.852, 0.809, 0.897], "by_temperature_w_per_m_k": {"100 K": 0.414, "150 K": 0.583, "200 K": 0.703, "250 K": 0.789, "300 K": 0.853, "400 K": 0.936, "500 K": 0.986, "600 K": 1.02}}, "dielectric_response": {"method": "Perturbation theory in r²SCAN+rVV10 by our DFT code, on a shifted 2×2×2 mesh, with the ions' part from the harmonic modes at Γ. One soft mode can dominate that part in a cell.", "known_error": "These weren't themselves checked against measurements. In 356 oxide cells both constants were a median 2% above those of a method in VASP, whose static constant erred by about 25% against measured oxides. That one was 1.6 to 1.8 times too high for five of nine films with much La or Zr, and only 0.4 to 0.6 of the four highest measured constants, those of Nb₂O₅, SrTa₂O₆, LaLuO₃ and a bismuth borate.", "electronic_dielectric_constant": 3.89, "static_dielectric_constant": 16.4, "mean_born_charges_e": {"O": -2.23, "Si": 3.57, "Ta": 5.48, "Zr": 5.07}}, "run_times": ["r²SCAN+rVV10 relaxation, perturbation theory with a field and Allen–Feldman sums in our DFT code (97 atoms): 456 s on 16 vCPUs (AMD EPYC)."]}